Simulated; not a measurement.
{"formula": "Ba3Sc2Bi4", "space_group": "C2/m", "property": "relaxed structure and formation energy", "method": {"name": "r²SCAN+rVV10", "program": "our DFT code"}, "notes": ["A learned potential took the relaxation's first steps, and DFT finished it. No distortion of lower symmetry was looked for, except any that an order of spins or orbitals brings, so the crystal may be unstable against one.", "The values with spin–orbit coupling rest on a further run, with no atom moved. All the others leave it out. In our tests on six compounds, our DFT code and VASP differed by 0.01 eV per atom on average in the coupling's effect on the formation energy.", "The hull is built from a list of measured and predicted phases of these elements, in the same method. Most of those were relaxed by a learned potential and then loosely by DFT, which in a few left the potential's cell as it was.", "In our tests the cohesive energies of 22 transition metals missed by 0.4 eV per atom on average, and a compound carries its elements' errors in proportion.", "Without spin–orbit coupling, which lowers free atoms of Tl, Pb, Bi and Po, the cohesive energy is too high.", "A label such as Ba1 counts that element's sites, in the structure's order.", "The formation energy is relative to bcc Ba, hcp Sc (ferromagnetic in r²SCAN+rVV10, unlike the real metal; the moments lower that metal by about 40 meV per Sc atom) and rhombohedral Bi.", "Our list of phases has no other structure of this formula, so none was compared.", "Its two gaps alone don't show whether spin–orbit coupling has inverted the bands.", "Without spin–orbit coupling, the gap in r²SCAN+rVV10 of a compound of Pb, Bi or Po can be far wider than the real one, as it is in PbTe and Bi₂Te₃.", "With spin–orbit coupling a gap in r²SCAN+rVV10 is usually too narrow, unless the bands are inverted, so it needn't be nearer the real one than the gap without."], "caution": "Some of these results are doubtful; see the notes after them.", "structure": {"cell": {"a": 15.632, "b": 4.926, "c": 10.697, "beta": 122.13}, "sites": [["Ba", "2a", 0, 0, 0], ["Ba", "4i", 0.3682, 0, 0.2673], ["Sc", "4i", 0.3153, 0, 0.6431], ["Bi", "4i", 0.0971, 0, 0.407], ["Bi", "4i", 0.3191, 0, 0.9072]], "relaxed_in": "r²SCAN+rVV10", "before_relaxation": {"source": "a calculated one from the Alexandria database", "space_group": "C2/m", "cell": {"a": 15.717, "b": 5.001, "c": 10.75, "beta": 121.56}, "sites": [["Ba", "2a", 0, 0, 0], ["Ba", "4i", 0.3659, 0, 0.2676], ["Sc", "4i", 0.3152, 0, 0.6421], ["Bi", "4i", 0.0976, 0, 0.408], ["Bi", "4i", 0.3195, 0, 0.9081]]}}, "values": {"formation_energy_eV_per_atom": -1.003, "energy_above_hull_meV_per_atom": 55, "cohesive_energy_eV_per_atom": 3.81, "band_gap_eV": 0.52, "gap_is_direct": false, "least_direct_gap_eV": 0.68, "density_g_per_cm3": 6.37, "volume_Å3_per_atom": 38.75, "magnetic_order": "none", "formation_energy_with_spin_orbit_eV_per_atom": -0.987, "band_gap_with_spin_orbit_eV": 0.24, "least_direct_gap_with_spin_orbit_eV": 0.58, "dimensions_of_bonding": 3, "is_polar": false, "nearest_neighbours_Å": {"Sc–Bi": 2.79, "Ba–Bi": 3.47}, "neighbours": {"Ba1": "6 Bi (4 at 3.47 and 2 at 3.77 Å)", "Ba2": "7 Bi (3 at 3.51, 2 at 3.93 and 2 at 4.06 Å), 2 Sc at 4.26 Å and 1 Ba at 4.47 Å", "Sc": "4 Bi (1 at 2.79, 1 at 2.98 and 2 at 3.00 Å) and 2 Sc at 3.60 Å", "Bi1": "3 Sc (1 at 2.98 and 2 at 3.00 Å) and 5 Ba (1 at 3.77, 2 at 3.93 and 2 at 4.06 Å)", "Bi2": "1 Sc at 2.79 Å and 5 Ba (2 at 3.47 and 3 at 3.51 Å)"}, "lowest_mixture_of_other_formulas": [{"formula": "Ba3ScBi3", "space_group": "P2_1/c", "share_of_atoms": 0.778, "formation_energy_eV_per_atom": -1.113, "structure_is_by_analogy": true}, {"formula": "ScBi", "space_group": "P6_3/mmc", "share_of_atoms": 0.222, "formation_energy_eV_per_atom": -0.864, "structure_is_from": "our own calculations"}], "energy_above_that_mixture_meV_per_atom": 55}, "notes_on_the_results": {"notes": ["With a gap as narrow as this crystal's, r²SCAN+rVV10 can put the wrong valley lowest, as it does in Ge.", "No moments survive from a start with parallel spins.", "The band gap is indirect, from a point near k = (1, 0.27, 0) to the zone-boundary point k = (0.5, 0.5, 0). The least direct gap lies at a point near k = (1, 0.29, 0). Here k is in the reciprocal axes of the conventional cell."], "on_the_method": {"known_error": "On compounds with a large volume per atom in our tests, it missed measured formation enthalpies by 0.06 eV per atom and volumes by 1.7% on average. Its competing phases and elements may have used any of our builds. Put on one zero, their energies agreed within 0.13 meV per atom in nine of ten, but about one magnetic run in fifty ended in another state."}}, "run_times": {"relaxation_and_ground_state": ["The learned potential PET-MAD, first guess at the structure, which DFT may not use (9 atoms): 12 s on 4 vCPUs (AMD EPYC).", "Our DFT code, r²SCAN+rVV10 single point, 2 runs (9 atoms): 15 s (45 k-points) and 17 s (30 k-points, spin-polarised) on 4 vCPUs (AMD EPYC).", "Our DFT code, r²SCAN+rVV10 single point (9 atoms, 160 k-points): 10 s on 16 vCPUs (AMD EPYC).", "Our DFT code, r²SCAN+rVV10 relaxation, 2 runs (9 atoms): 11 s (120 k-points, 2 steps) and 14 s (60 k-points, 7 steps) on 16 vCPUs (AMD EPYC).", "Our DFT code, r²SCAN+rVV10 single point with band energies, 3 runs (9 atoms, 81 k-points): from 10 s (bands at 30 k-points) to 18 s (bands at 138 k-points) on 16 vCPUs (AMD EPYC), summing to 41 s.", "Our DFT code, r²SCAN+rVV10+SOC single point with band energies, 2 runs (9 atoms, 45 k-points): 17 s (bands at 13 k-points) and 23 s (with a search for the band edges over many further k-points) on 16 vCPUs (AMD EPYC).", "Together these used 34 vCPU-minutes."]}}